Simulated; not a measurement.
{"formula": "CaLaMg2", "space_group": "P4/mmm", "property": "magnetic ground state among collinear orders", "method": {"name": "r²SCAN", "program": "dft", "known_error": "On metals with no moment on V to Ni or in an f shell in our tests, it told rightly whether a magnet has a net moment or is an antiferromagnet in 4 of 7, gave moments to 7 of 18 that have no magnetic order, and made weak magnets' moments several times too large. Its competing phases and elements may have used any of our builds. Put on one zero, their energies agreed within 0.13 meV per atom in nine of ten, but about one magnetic run in fifty ended in another state."}, "notes": ["The moments are spins alone, and a site's is that within a sphere whose radius is about 0.4 of its atom's shortest bond.", "The polarisation is averaged over about 0.1 eV."], "caution": "Some of these results are doubtful; see the notes after them.", "values": {"magnetic_order": "ferromagnetic", "kind_of_order_is_decided_in_this_method": false, "net_moment_μB_per_formula_unit": 0.4, "magnetisation_T": 0.037, "site_moments_μB": {"La": 0.16}, "spin_polarisation_at_fermi_level_percent": 1, "list_of_orders": [{"order": "parallel spins", "energy_meV_per_magnetic_atom": 0}, {"order": "spins opposed in all of the La–La pairs at 7.88 Å", "energy_meV_per_magnetic_atom": 3.1}, {"order": "no moments", "energy_meV_per_magnetic_atom": 15.3}]}, "structure": {"cell": {"a": 4.011, "c": 7.875}, "sites": [["Ca", "1a", 0, 0, 0], ["La", "1b", 0, 0, 0.5], ["Mg", "2h", 0.5, 0.5, 0.2486]], "relaxed_in": "r²SCAN", "starting_structure": "a calculated one from the Alexandria database"}, "ground_state": {"method": "r²SCAN", "program": "dft", "energy_above_hull_meV_per_atom": 28}, "notes_on_the_results": {"notes": ["By their coarse meshes of k-points, the list's energies can be several meV off.", "The crystal lies 28 meV per atom above another structure of this formula, one from the Materials Project in space group Fm-3m.", "The magnetic order is undecided, since the lowest states are too close to rank with confidence. One of them has opposed spins and no net moment, and the values are for another. DFT often gives a metal weak moments that the real one lacks, so this one's may not be real.", "This is the lowest state found from eight collinear starts. The list's distances and energies, per La, are from rougher runs with fewer k-points, on the structure relaxed from parallel spins. With the full k-points, and relaxed only where that promised a gain, the best other state lies 0.3 meV per La higher."]}}